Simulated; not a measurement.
{"formula": "Sc5Te3", "space_group": "P6_3/mcm", "property": "surface energy and work function", "of": {"face": "(1 0 -1 0)", "termination": "Te, with Sc at 0.35 Å beneath it as cut"}, "method": {"name": "r²SCAN on a slab", "program": "dft", "known_error": "In our r²SCAN tests on four faces of Fe and Ni, work functions were 0.25 to 1.0 eV too low, and Fe's mean surface energy matched measurement; other magnets' are untested."}, "notes": ["The slab was started in the crystal's magnetic order, and no other was tried at the face.", "The surface stress is rough: in our test on one face of a metal, it went from 0.8 to 1.9 N/m with the mesh and the thickness.", "The cut breaks 24.3 Sc–Te (3.03 to 3.08 Å) and 16.2 Sc–Sc (3.52 Å) bonds per nm², for the two new faces together.", "The slab is bare and stoichiometric. A learned potential (PET-OMat) chose its cut and starting positions, from which r²SCAN relaxed it. A reconstruction may have been missed, and no other thickness was tried.", "The values leave out spin–orbit coupling."], "caution": "The crystal's structure or ground state is in some doubt; see the notes after the results.", "structure": {"cell": {"a": 8.519, "c": 5.79}, "sites": [["Sc", "4d", "1/3", "2/3", 0], ["Sc", "6g", 0.2578, 0, 0.25], ["Te", "6g", 0.6191, 0, 0.25]], "relaxed_in": "r²SCAN", "starting_structure": "a calculated one from the Alexandria database", "slab": {"atoms": 64, "thickness_A": 14.8, "surface_cell": {"a": 8.52, "b": 11.58, "gamma": 90.0}}}, "values": {"surface_energy_J_per_m2": 0.62, "work_function_eV": 3.47, "tensile_surface_stress_averaged_over_directions_N_per_m": 1.5, "outer_atoms_move_out_from_slab_middle_A": {"Te": 0.1}}, "ground_state": {"method": "r²SCAN", "program": "dft", "energy_above_hull_meV_per_atom": 110, "magnetic_order": "antiferromagnetic"}, "notes_on_the_results": {"notes": ["The remaining notes are on the crystal's structure and ground state.", "Only some starts reach its moments, and DFT often gives such a metal moments that the real one lacks, so this one's may not be real."]}, "run_times": {"this_property": ["The learned potential PET-OMat, first guess at the structure, which DFT may not use (32 atoms): 16 s on 4 vCPUs (Intel Xeon).", "The learned potential PET-OMat, screening and relaxations of candidate slabs, 3 runs (at most 96 atoms): from 54 s (1 face) to 98 s (6 faces) on 16 vCPUs, summing to 3.8 min.", "r²SCAN relaxation in a fixed cell, 3 runs (spin-polarised, cell with vacuum): from 71 s (32 atoms, 25 k-points, 5 steps) to 11 min (64 atoms, 20 k-points, 6 steps) on 16 vCPUs, summing to 14 min.", "r²SCAN relaxation in a fixed cell, 2 runs (96 atoms, 10 k-points, spin-polarised, cell with vacuum, 5 steps): 11 to 51 min each on 32 vCPUs.", "r²SCAN single point, 5 runs (spin-polarised, cell with vacuum): from 70 s (32 atoms, 49 k-points) to 29 min (96 atoms, 21 k-points) on 16 vCPUs, summing to 59 min.", "r²SCAN single point, 2 runs (32 atoms, 315 k-points, spin-polarised): 13 to 19 s each on one H100 GPU.", "r²SCAN single point (32 atoms, 294 k-points, spin-polarised): 8.2 min on 4 vCPUs (Intel Xeon 6975P-C).", "Together these used 54 vCPU-hours and 32 s of an H100.", "These runs were for 5 cuts of its faces together."]}}